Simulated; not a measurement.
{"formula": "Na2CoGa2O6", "space_group": "C2/m", "property": "orbital make-up of the electronic states", "method": {"name": "r²SCAN+U (U = 2.3 eV on Co), with Löwdin's projections of the states", "program": "our DFT code", "known_error": "In our tests on eleven compounds of Cr to Ni, VASP's U, which acts on other orbitals than our DFT code's, gave the d states 1 to 9 points more of the valence edge, in one made the lowest empty state another band's, and moved the d states' centre up by up to 0.4 eV and the anion's p down by up to 0.6 in the five where those were compared, while another choice of orbitals often changes a share by 10 to 60% of itself."}, "notes": ["Our DFT code projects the states on free atoms' orbitals, made orthogonal by Löwdin's method, and our own script averages over energy, so counts and shares are approximate.", "A shell's centre is the mean energy of the middle 80% of its filled states, over all its element's atoms, and its marks are the means around their 10% and 90% points. Its count includes its share of the bonds, so a formally empty shell has one too.", "What a shell has below the lowest energy that is counted, as in the 2s bands of N, O and F, is left out, so its count can be short.", "Energies are from the valence-band top, and states are counted down to −12 eV, or −17 for Ga 4s. A shell may have gaps between its marks, so its centre is a mean and needn't be a level. Weight in a distant band can pull a mark far out, and the centre too.", "The U lowers the filled states of the shell that it acts on and raises the empty ones, so these figures depend on its size.", "The shares of the highest filled and the lowest empty state are means over any states that are degenerate with them. Those within 0.3 eV can differ, since a flatter band nearby can outweigh that state.", "The rest of the states lies in shells that aren't named, such as most elements' outer s, or in no orbital, as between the atoms. Most metals' empty p shells aren't projected on, so their neighbours' counts and shares take in part of that weight.", "The remaining notes are on the crystal's structure and ground state.", "In our tests on oxides, the gap in r²SCAN with a U missed measured ones by 0.5 eV on average, and was about as often too wide as too narrow.", "r²SCAN+U can choose the wrong magnetic order, or give one to a crystal that really has none."], "caution": "The crystal's structure or ground state is in some doubt; see the notes after the results.", "structure": {"cell": {"a": 5.058, "b": 8.682, "c": 5.663, "beta": 107.09}, "sites": [["Na", "4g", 0, 0.1666, 0], ["Co", "2c", 0, 0, 0.5], ["Ga", "4h", 0, 0.3348, 0.5], ["O", "4i", 0.2555, 0, 0.3147], ["O", "8j", 0.2195, 0.1616, 0.6871]], "relaxed_in": "r²SCAN+U (U = 2.3 eV on Co)", "starting_structure": "a calculated one from the Alexandria database"}, "values": {"filled_shells": {"Co 3d": {"electrons_per_atom": 6.9, "centre_eV": -3.28, "lower_mark_eV": -5.6, "upper_mark_eV": -0.8}, "Ga 4s": {"electrons_per_atom": 0.5, "centre_eV": -5.2, "lower_mark_eV": -6.3, "upper_mark_eV": -2.6}, "Ga 4p": {"electrons_per_atom": 0.7, "centre_eV": -3.42, "lower_mark_eV": -5.0, "upper_mark_eV": -1.2}, "O 2p": {"electrons_per_atom": 5.0, "centre_eV": -2.25, "lower_mark_eV": -5.0, "upper_mark_eV": -0.4}}, "shares_within_0.3_eV_of_the_valence_band_top_percent": {"O 2p": 83, "Co 3d": 13, "Ga 4p": 1, "the rest": 3}, "shares_within_0.3_eV_of_the_conduction_band_bottom_percent": {"Co 3d": 65, "O 2p": 31, "Ga 4p": 1, "the rest": 3}, "shares_of_the_highest_filled_state_percent": {"O 2p": 87, "Co 3d": 11, "the rest": 2}, "shares_of_the_lowest_empty_state_percent": {"Co 3d": 86, "O 2p": 10, "Ga 4s": 2, "the rest": 2}}, "ground_state": {"method": "r²SCAN+U", "program": "our DFT code", "energy_above_hull_meV_per_atom": 31, "magnetic_order": "antiferromagnetic"}, "notes_on_the_results": {"notes": ["The remaining notes are on the crystal's structure and ground state.", "The electrons with a U may settle in several states, and this is the lowest that a search found in this cell."]}, "run_times": {"this_property": ["Our DFT code, r²SCAN+U single point with density of states (22 atoms, 80 k-points, 704-point k-mesh for the density of states, spin-polarised): 73 s on 16 vCPUs (Intel Xeon)."]}}